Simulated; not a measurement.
{"formula": "MnTiVSe2S2", "space_group": "Cm", "property": "orbital make-up of the electronic states", "method": {"name": "r²SCAN, with Löwdin's projections of the states", "program": "our DFT code", "known_error": "In our tests on 61 crystals, our DFT code and VASP agreed within 0.05 eV on a centre and 1 point on a share nine times in ten, but another choice of orbitals often changes a share by 10 to 60% of itself, and typically moves a centre by 0.1 eV, or by 0.3 for an early metal's d and 0.7 for a metal's p."}, "notes": ["Our DFT code projects the states on free atoms' orbitals, made orthogonal by Löwdin's method, and our own script averages over energy, so counts and shares are approximate.", "A shell's centre is the mean energy of the middle 80% of its filled states, over all its element's atoms, and its marks are the means around their 10% and 90% points. Its count includes its share of the bonds, so a formally empty shell has one too.", "Energies are from the valence-band top, and states are counted down to −12 eV, or −17 for Ti 3d, V 3d, Se 4p and S 3p. A shell may have gaps between its marks, so its centre is a mean and needn't be a level. Weight in a distant band can pull a mark far out, and the centre too.", "The shares of the highest filled and the lowest empty state are means over any states that are degenerate with them. Those within 0.3 eV can differ, since a flatter band nearby can outweigh that state.", "The rest of the states lies in shells that aren't named, such as most elements' outer s, or in no orbital, as between the atoms. Most metals' empty p shells aren't projected on, so their neighbours' counts and shares take in part of that weight.", "These states are calculated without spin–orbit coupling, which would split Se 4p.", "The remaining notes are on the crystal's structure and ground state.", "r²SCAN can choose the wrong magnetic order, or give one to a crystal that really has none."], "caution": "The crystal's structure or ground state is in some doubt; see the notes after the results.", "values": {"filled_shells": {"Mn 3d": {"electrons_per_atom": 5.3, "centre_eV": -3.2, "lower_mark_eV": -4.7, "upper_mark_eV": -1.2}, "Ti 3d": {"electrons_per_atom": 2.7, "centre_eV": -2.98, "lower_mark_eV": null, "upper_mark_eV": -0.4}, "V 3d": {"electrons_per_atom": 3.8, "centre_eV": -1.6, "lower_mark_eV": -5.0, "upper_mark_eV": -0.2}, "Se 4p": {"electrons_per_atom": 4.8, "centre_eV": -3.23, "lower_mark_eV": -5.4, "upper_mark_eV": -1.2}, "S 3p": {"electrons_per_atom": 4.7, "centre_eV": -3.81, "lower_mark_eV": -5.4, "upper_mark_eV": -1.9}}, "shares_within_0.3_eV_of_the_valence_band_top_percent": {"V 3d": 47, "Se 4p": 20, "Ti 3d": 12, "Mn 3d": 9, "S 3p": 9, "the rest": 3}, "shares_within_0.3_eV_of_the_conduction_band_bottom_percent": {"Ti 3d": 67, "V 3d": 12, "S 3p": 6, "Mn 3d": 6, "Se 4p": 5, "the rest": 5}, "shares_of_the_highest_filled_state_percent": {"V 3d": 56, "Se 4p": 15, "Ti 3d": 10, "Mn 3d": 9, "S 3p": 8, "the rest": 2}, "shares_of_the_lowest_empty_state_percent": {"Ti 3d": 63, "V 3d": 15, "Mn 3d": 8, "S 3p": 7, "Se 4p": 3, "the rest": 5}}, "structure": {"cell": {"a": 13.544, "b": 3.576, "c": 6.207, "beta": 116.62}, "sites": [["Mn", "2a", 0, 0, 0], ["Ti", "2a", 0.2604, 0, 0.2179], ["V", "2a", 0.748, 0, 0.7925], ["Se", "2a", 0.3682, 0, 0.7051], ["Se", "2a", 0.6399, 0, 0.3158], ["S", "2a", 0.1303, 0, 0.8142], ["S", "2a", 0.8782, 0, 0.2145]], "relaxed_in": "r²SCAN", "starting_structure": "a calculated one from the Open Quantum Materials Database"}, "ground_state": {"method": "r²SCAN", "program": "our DFT code", "energy_above_hull_meV_per_atom": 0, "magnetic_order": "antiferromagnetic"}, "notes_on_the_results": {"notes": ["Part of Ti 3d lies far down, among the s bands, which pull its lower mark down to −7.5 eV, so that isn't given as a value.", "The remaining notes are on the crystal's structure and ground state.", "In its magnetic order, a distortion shifts atoms by up to 0.01 Å, which is averaged out in the structure that is given.", "Without a U, the gap in r²SCAN of a compound with moments on an open d shell can be several times too narrow."]}, "run_times": {"this_property": ["Our DFT code, r²SCAN single point with density of states (14 atoms, 150 k-points, 720-point k-mesh for the density of states, spin-polarised): 2.5 min on 16 vCPUs (AMD EPYC)."]}}